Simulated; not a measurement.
{"formula": "PdPt2P", "space_group": "Cmcm", "property": "relaxed structure and formation energy", "method": {"name": "r²SCAN", "program": "our DFT code", "known_error": "On compounds other than oxides and halides in our tests, it missed measured formation enthalpies by 0.06 eV per atom and volumes by 1.6% on average. Its competing phases and elements may have used any of our builds. Put on one zero, their energies agreed within 0.13 meV per atom in nine of ten, but about one magnetic run in fifty ended in another state."}, "notes": ["A learned potential took the relaxation's first steps, and DFT finished it. No distortion of lower symmetry was looked for, except any that an order of spins or orbitals brings, so the crystal may be unstable against one.", "The values with spin–orbit coupling rest on a further run, with no atom moved. All the others leave it out. In our tests on six compounds, our DFT code and VASP differed by 0.01 eV per atom on average in the coupling's effect on the formation energy.", "The hull is built from a list of measured and predicted phases of these elements, in the same method. Most of those were relaxed by a learned potential and then loosely by DFT, which in a few left the potential's cell as it was.", "In our tests the cohesive energies of 22 transition metals missed by 0.4 eV per atom on average, and a compound carries its elements' errors in proportion.", "The states at the Fermi level are averaged over about 0.1 eV.", "The formation energy is relative to fcc Pd (ferromagnetic in r²SCAN, unlike the real metal; the moments lower that metal by about 10 meV per Pd atom), fcc Pt and black P (measured enthalpies usually start from red P or else from white P, which lies higher).", "Our list of phases has no other structure of this formula, so none was compared."], "values": {"formation_energy_eV_per_atom": -0.398, "energy_above_hull_meV_per_atom": 34, "cohesive_energy_eV_per_atom": 5.11, "band_gap_eV": 0.0, "states_at_fermi_level_per_eV_per_atom": 0.3, "unenhanced_sommerfeld_coefficient_mJ_per_K2_per_mol_of_atoms": 0.72, "density_g_per_cm3": 14.53, "volume_Å3_per_atom": 15.07, "magnetic_order": "none", "formation_energy_with_spin_orbit_eV_per_atom": -0.37, "band_gap_with_spin_orbit_eV": 0.0, "states_at_fermi_level_with_spin_orbit_per_eV_per_atom": 0.32, "dimensions_of_bonding": 3, "is_polar": false, "nearest_neighbours_Å": {"Pd–P": 2.28, "Pt–P": 2.32}, "neighbours": {"Pd": "1 P at 2.28 Å and 8 Pt (4 at 2.80 and 4 at 2.91 Å)", "Pt": "3 P (1 at 2.32 and 2 at 2.47 Å), 4 Pd (2 at 2.80 and 2 at 2.91 Å) and 4 Pt (1 at 2.84, 2 at 2.87 and 1 at 3.01 Å)", "P": "1 Pd at 2.28 Å and 6 Pt (2 at 2.32 and 4 at 2.47 Å)"}, "shortest_distances_of_other_pairs_Å": {"Pd–Pd": 3.27}, "lowest_mixture_of_other_formulas": [{"formula": "Pt5P2", "space_group": "C2/c", "share_of_atoms": 0.583, "formation_energy_eV_per_atom": -0.445, "structure_is_from": "the Materials Project"}, {"formula": "Pd3PtP", "space_group": "C2/m", "share_of_atoms": 0.417, "formation_energy_eV_per_atom": -0.413, "structure_is_from": "Alexandria"}], "energy_above_that_mixture_meV_per_atom": 34}, "structure": {"cell": {"a": 3.728, "b": 10.004, "c": 6.464}, "sites": [["Pd", "4c", 0, 0.024, 0.25], ["Pt", "8f", 0, 0.3583, 0.0174], ["P", "4c", 0, 0.796, 0.25]], "relaxed_in": "r²SCAN", "before_relaxation": {"source": "a calculated one from the Alexandria database", "space_group": "Cmcm", "cell": {"a": 3.755, "b": 10.058, "c": 6.521}, "sites": [["Pd", "4c", 0, 0.0255, 0.25], ["Pt", "8f", 0, 0.3582, 0.0188], ["P", "4c", 0, 0.7957, 0.25]]}}, "notes_on_the_results": {"notes": ["Through its 3 P, Pt shares edges with 3 Pt, and corners with 9 Pt (Pt–P–Pt 96 to 151°). That count leaves out Pd.", "The relaxed crystal is itself among the listed phases, one built by analogy with a form of Ni₂PdP.", "No lower state came from starting with parallel spins."]}, "run_times": {"relaxation_and_ground_state": ["The learned potential PET-MAD, first guess at the structure, which DFT may not use (8 atoms): 12 s on 4 vCPUs (AMD EPYC).", "Our DFT code, r²SCAN single point, 5 runs (8 atoms): from 10 s (300 k-points, light settings) to 26 s (750 k-points) on 4 vCPUs (AMD EPYC), summing to 83 s.", "Our DFT code, r²SCAN relaxation, 2 runs (8 atoms): 10 s (320 k-points, 8 steps) and 14 s (750 k-points, 4 steps) on 16 vCPUs (AMD EPYC).", "Our DFT code, r²SCAN single point with band energies (8 atoms, 384 k-points, bands at 327 k-points): 13 s on 16 vCPUs (AMD EPYC).", "Our DFT code, r²SCAN single point with density of states (8 atoms, 162 k-points, 1,296-point k-mesh for the density of states): 20 s on 4 vCPUs (AMD EPYC).", "Our DFT code, r²SCAN+SOC single point with density of states (8 atoms, 162 k-points, 1,296-point k-mesh for the density of states): 24 s on 16 vCPUs (AMD EPYC).", "Together these used 24 vCPU-minutes."]}}